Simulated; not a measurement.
{"formula": "Mg2Pd6BP", "space_group": "P-1", "property": "relaxed structure and formation energy", "method": {"name": "r²SCAN", "program": "dft", "known_error": "On alloys and other crystals with few anions or none in our tests, it missed measured formation enthalpies by 0.05 eV per atom and volumes by 1.5% on average. Its competing phases and elements may have used any of our builds. Put on one zero, their energies agreed within 0.13 meV per atom in nine of ten, but about one magnetic run in fifty ended in another state."}, "notes": ["A learned potential took the relaxation's first steps, and DFT finished it. No distortion of lower symmetry was looked for, except any that an order of spins or orbitals brings, so the crystal may be unstable against one.", "The hull is built from a list of measured and predicted phases of these elements, in the same method. Most of those were relaxed by a learned potential and then loosely by DFT, which in a few left the potential's cell as it was.", "In our tests the cohesive energies of 22 transition metals missed by 0.4 eV per atom on average, and a compound carries its elements' errors in proportion.", "The states at the Fermi level are averaged over about 0.1 eV.", "A label such as Pd1 counts that element's sites, in the structure's order.", "Our list of phases has no other structure of this formula, so none was compared."], "values": {"formation_energy_eV_per_atom": -0.527, "energy_above_hull_meV_per_atom": 84, "cohesive_energy_eV_per_atom": 4.29, "band_gap_eV": 0.0, "states_at_fermi_level_per_eV_per_atom": 0.35, "unenhanced_sommerfeld_coefficient_mJ_per_K2_per_mol_of_atoms": 0.82, "density_g_per_cm3": 8.05, "volume_Å3_per_atom": 15.04, "magnetic_order": "none", "dimensions_of_bonding": 3, "is_polar": false, "nearest_neighbours_Å": {"Pd–B": 2.05, "Pd–P": 2.29, "Mg–Pd": 2.68}, "neighbours": {"Mg": "10 Pd at 2.68 to 3.29 Å and 1 P at 2.90 Å", "Pd1": "1 B at 2.05 Å, 1 P at 2.29 Å (B–Pd–P 142°), 3 Mg (1 at 2.68, 1 at 2.73 and 1 at 2.96 Å) and 6 Pd at 2.81 to 3.01 Å", "Pd2": "1 B at 2.09 Å, 1 P at 2.32 Å (B–Pd–P 146°), 3 Mg (1 at 2.68, 1 at 2.76 and 1 at 2.95 Å) and 6 Pd at 2.83 to 3.02 Å", "Pd3": "1 B at 2.16 Å, 1 P at 2.47 Å (B–Pd–P 155°), 7 Pd at 2.83 to 3.17 Å and 4 Mg (1 at 2.84, 2 at 2.94 and 1 at 3.29 Å)", "B": "6 Pd (2 at 2.05, 2 at 2.09 and 2 at 2.16 Å) [BPd₆ octahedron, angles 84 to 96°]", "P": "6 Pd (2 at 2.29, 2 at 2.32 and 2 at 2.47 Å) and 2 Mg at 2.90 Å"}, "shortest_distances_of_other_pairs_Å": {"Mg–Mg": 3.58}, "lowest_mixture_of_other_formulas": [{"formula": "Mg2Pd6B", "space_group": "Fm-3m", "share_of_atoms": 0.526, "formation_energy_eV_per_atom": -0.598, "structure_is_from": "Alexandria"}, {"formula": "Mg2Pd5P2", "space_group": "P4/mmm", "share_of_atoms": 0.329, "formation_energy_eV_per_atom": -0.674, "structure_is_by_analogy": true}, {"formula": "Mg3Pd20P6", "space_group": "Fm-3m", "share_of_atoms": 0.096, "formation_energy_eV_per_atom": -0.609, "structure_is_from": "Alexandria"}, {"formula": "B6P", "space_group": "R-3m", "share_of_atoms": 0.049, "formation_energy_eV_per_atom": -0.326, "structure_is_from": "the Materials Project"}], "energy_above_that_mixture_meV_per_atom": 84}, "structure": {"cell": {"a": 5.508, "b": 5.607, "c": 5.636, "alpha": 72.58, "beta": 67.06, "gamma": 74.03}, "sites": [["Mg", "2i", 0.2201, 0.2814, 0.2985], ["Pd", "2i", 0.1495, 0.3319, 0.8311], ["Pd", "2i", 0.2706, 0.8603, 0.6697], ["Pd", "2i", 0.3112, 0.8046, 0.1704], ["B", "1a", 0, 0, 0], ["P", "1h", 0.5, 0.5, 0.5]], "relaxed_in": "r²SCAN", "before_relaxation": {"source": "a calculated one from the Alexandria database", "space_group": "P-1", "cell": {"a": 5.564, "b": 5.629, "c": 5.682, "alpha": 72.48, "beta": 67.65, "gamma": 73.7}, "sites": [["Mg", "2i", 0.2284, 0.2799, 0.2909], ["Pd", "2i", 0.1491, 0.3334, 0.825], ["Pd", "2i", 0.2641, 0.8605, 0.6689], ["Pd", "2i", 0.3152, 0.801, 0.1661], ["B", "1a", 0, 0, 0], ["P", "1h", 0.5, 0.5, 0.5]]}}, "notes_on_the_results": {"notes": ["The formation energy is relative to hcp Mg, fcc Pd (ferromagnetic in r²SCAN, unlike the real metal; the moments lower that metal by about 10 meV per Pd atom), α-rhombohedral B and black P (measured enthalpies usually start from red P or else from white P, which lies higher).", "No lower state came from starting with parallel spins."]}, "run_times": {"relaxation_and_ground_state": ["The learned potential PET-MAD, first guess at the structure, which DFT may not use (10 atoms): 13 s on 4 vCPUs (AMD EPYC).", "r²SCAN single point (10 atoms, 72 k-points, spin-polarised): 20 s on 4 vCPUs (AMD EPYC).", "r²SCAN single point, 4 runs (10 atoms): from 8 s (252 k-points, light settings) to 19 s (640 k-points) on 16 vCPUs (AMD EPYC), summing to 47 s.", "r²SCAN relaxation, 2 runs (10 atoms, 7 steps): 20 s (252 k-points) and 43 s (640 k-points) on 16 vCPUs (AMD EPYC).", "r²SCAN single point with band energies (10 atoms, 324 k-points, bands at 790 k-points): 24 s on 16 vCPUs (AMD EPYC).", "Together these used 38 vCPU-minutes."]}}